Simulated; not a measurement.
{"material": "amorphous Ni₅₀W₂₄Ir₁₄B₁₂", "nominal_atomic_percent": {"B": 12.0, "Ir": 14.0, "Ni": 50.0, "W": 24.0}, "how_its_cells_were_made": "The learned potential PET-MAD-S 1.6 cooled 6 melts of about 100 atoms (starting temperature 4400 to 4500 K) at 120 K/ps, with its pressure corrected to DFT's, to 45% of their starting temperature, and then to 300 K in a few ps. VASP, in r²SCAN at one k-point, without spin, then relaxed each glass's atoms and volume at 0 K. So fast a quench leaves more disorder than a real glass has, and the composition may really crystallise or unmix.", "cell": "Number 6 of 6. One cell's values scatter about the glass's.", "atoms_in_the_cell": {"B": 12, "Ir": 14, "Ni": 50, "W": 24}, "structure": {"method": "A learned potential's quench, relaxed in r²SCAN by VASP.", "cubic_cell_side_angstrom": 10.626, "positions_angstrom": {"B": [[4.61, 3.19, 0.15], [0.82, 10.34, 3.11], [6.23, 10.45, 2.34], [2.64, 8.96, 5.35], [0.67, 2.88, 10.11], [3.65, 4.75, 0.31], [8.06, 8.49, 5.48], [0.57, 9.55, 10.54], [1.54, 5.02, 5.17], [1.12, 1.54, 7.31], [9.09, 9.11, 8.33], [9.03, 5.0, 8.54]], "Ir": [[8.83, 3.93, 6.69], [1.21, 6.36, 3.14], [2.55, 1.3, 3.36], [4.03, 0.22, 9.89], [7.66, 6.32, 2.13], [7.45, 1.38, 9.01], [6.02, 6.35, 8.48], [9.23, 10.06, 4.36], [10.13, 4.63, 4.54], [5.72, 5.08, 0.74], [10.48, 1.69, 3.52], [9.88, 8.23, 6.49], [5.79, 1.66, 0.98], [6.28, 8.27, 6.73]], "Ni": [[4.23, 10.4, 2.22], [4.95, 3.82, 6.92], [3.48, 6.29, 1.81], [1.1, 4.27, 8.68], [9.99, 6.08, 1.45], [5.59, 5.87, 5.92], [3.82, 6.59, 9.97], [0.17, 8.37, 8.9], [7.99, 5.65, 10.22], [3.81, 8.52, 0.73], [0.77, 3.36, 6.38], [10.6, 8.45, 2.35], [9.52, 1.87, 0.32], [2.79, 2.7, 7.6], [4.41, 1.58, 6.1], [5.43, 5.8, 3.25], [3.92, 10.31, 4.74], [6.99, 3.97, 8.46], [5.85, 9.73, 0.53], [5.35, 3.78, 4.67], [5.37, 8.31, 2.61], [2.76, 3.06, 9.95], [10.39, 6.18, 9.6], [8.27, 2.72, 4.44], [8.45, 7.24, 8.52], [9.75, 1.55, 5.99], [2.08, 7.0, 5.53], [1.89, 10.2, 1.31], [2.97, 3.22, 5.16], [0.01, 10.48, 7.5], [2.83, 0.27, 7.53], [9.64, 10.48, 9.62], [1.83, 6.63, 8.54], [6.74, 3.57, 2.59], [9.3, 3.67, 2.19], [0.77, 8.77, 4.56], [10.08, 10.53, 1.55], [5.02, 8.65, 9.01], [7.98, 6.41, 6.34], [7.87, 0.09, 0.52], [3.37, 5.45, 4.29], [6.88, 7.44, 4.32], [7.32, 9.43, 9.11], [5.63, 10.6, 7.54], [4.55, 4.48, 9.11], [1.0, 2.11, 1.29], [3.28, 1.69, 1.06], [1.67, 8.76, 7.01], [9.8, 4.12, 10.35], [3.84, 7.41, 7.34]], "W": [[8.05, 1.23, 2.6], [9.11, 8.2, 0.2], [0.02, 5.87, 6.97], [1.43, 0.88, 9.55], [6.38, 7.5, 0.14], [9.47, 7.05, 4.1], [5.32, 1.58, 3.67], [2.56, 8.92, 9.24], [6.51, 10.16, 4.6], [8.07, 10.47, 6.83], [5.03, 2.1, 8.67], [7.9, 8.91, 2.43], [1.49, 3.7, 3.16], [7.58, 3.28, 0.24], [9.85, 2.29, 8.42], [2.72, 8.5, 3.02], [2.9, 5.11, 6.96], [7.48, 4.99, 4.45], [1.42, 7.47, 0.59], [4.49, 7.79, 4.89], [6.84, 2.11, 6.37], [4.05, 3.71, 2.42], [1.49, 4.81, 0.72], [1.42, 0.35, 5.38]]}}, "density": {"method": "The volume that VASP's r²SCAN gave after the learned potential's quench.", "known_error": "Against 31 measured amorphous metals it was 3% high on average, and its root-mean-square error in a change was 9%.", "g_per_cm3": 14.1}, "resistivity": {"method": "Calculated by the Kubo–Greenwood formula, in r²SCAN without spin, by our plane-wave PAW DFT code, at 500 eV on a shifted 3×3×3 mesh. The formula's delta function is broadened to a half-width of 0.1 eV at 1/e of its height. The conductivity is averaged over the axes. The structure is VASP's relaxed one, with no thermal motion, so the temperature enters only by the Fermi function. Spin–orbit coupling, localisation beyond the cell, and a real sample's impurities, voids and surfaces are left out.", "known_error": "It narrowly missed our bar on 93 measured amorphous metals with under 40% of Mn, Fe and Co. It was about 10% low on average, and the root-mean-square error of the logarithm was 26% (32% among films), against 53% for one constant. By a split made afterwards, the 71 that are based on transition metals give 21% against 28%, with 83% of clearly different pairs in the right order, where our bar is 85%. All ten that measure over 300 µΩ cm came out at 0.4 to 0.7 of that. Only one of the 93 held nitrogen, and none was a boride or phosphide of an early transition metal.", "at_300_k_microohm_cm": 146.0, "at_other_broadenings_microohm_cm": {"0.05 eV": 143.0, "0.2 eV": 146.0, "0.4 eV": 141.0}, "notes_on_the_results": {"cautions": ["Among the checked alloys that were calculated at 100 to 200 µΩ cm, one constant did as well as this method (22%), so a small difference from another such alloy may not be real."]}}, "density_of_states": {"method": "Our sums over the same levels, in r²SCAN without spin, by our plane-wave PAW DFT code, each broadened by exp(−x²/s²) with s = 0.15 eV, and counting both spins.", "known_error": "It wasn't checked against measurements. A measured Sommerfeld coefficient is larger than the bare one, by the electrons' coupling to vibrations and spins.", "at_the_fermi_level_per_ev_and_atom": 0.75}, "run_times": ["r²SCAN ground state and Kubo–Greenwood sums in our DFT code (100 atoms): 205 s on 16 vCPUs (AMD EPYC)."]}